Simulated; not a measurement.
{"formula": "NaAgFeF6", "space_group": "P4_2nm", "property": "electric field gradients and quadrupole couplings", "method": {"name": "r²SCAN+U (U = 2.5 eV on Fe)", "program": "dft", "known_error": "In our tests on 74 crystals, none a known magnet or with a U, 83 quadrupole couplings lay typically 10% from the measured ones, but small ones can be far off, and in four salts with nearly degenerate d orbitals Fe's Mössbauer splittings were mostly 1.6 to 3 times too large."}, "notes": ["The gradients are for atoms at rest. Vzz is the tensor's principal value of largest size. A coupling is the size of eQVzz/h, for the isotope's tabulated quadrupole moment Q (Stone, IAEA, INDC(NDS)-0833, 2021). A site's number counts its element's sites in the structure's order.", "The gradients are those of the magnetic state, whose order, uneven filling of the orbitals or slight distortion can give a site a gradient or an asymmetry that the structure's symmetry forbids. Where it makes a site's atoms differ, the largest is given. An NQR line leaves out the hyperfine field of that order, which would split it.", "The remaining notes are on the crystal's structure and ground state.", "r²SCAN+U can choose the wrong magnetic order, or give one to a crystal that really has none."], "caution": "Some of these results are doubtful; see the notes after them.", "values": {"sites": {"Na": {"Vzz_1e21_V_per_m2": -1.0, "asymmetry": 0.46, "Vzz_axis": "at right angles to c (towards a neighbouring F)", "isotope": "23Na", "quadrupole_coupling_size_MHz": 2.52, "highest_NQR_line_MHz": 1.3}, "Ag": {"Vzz_1e21_V_per_m2": 25.9, "asymmetry": 0.18}, "Fe": {"Vzz_1e21_V_per_m2": -3.47, "asymmetry": 0.69}, "F1": {"Vzz_1e21_V_per_m2": 6.97, "asymmetry": 0.83}, "F2": {"Vzz_1e21_V_per_m2": 14.0, "asymmetry": 0.33}, "F3": {"Vzz_1e21_V_per_m2": 9.42, "asymmetry": 0.48}}}, "structure": {"cell": {"a": 4.875, "c": 10.086}, "sites": [["Na", "2a", 0, 0, 0], ["Ag", "2a", 0, 0, 0.329], ["Fe", "2a", 0, 0, 0.6636], ["F", "4c", 0.1855, 0.1855, 0.5221], ["F", "4c", 0.1955, 0.1955, 0.8114], ["F", "4c", 0.2244, 0.2244, 0.1671]], "relaxed_in": "r²SCAN+U (U = 2.5 eV on Fe)", "starting_structure": "a calculated one from the Alexandria database"}, "ground_state": {"method": "r²SCAN+U", "program": "dft", "energy_above_hull_meV_per_atom": 29, "magnetic_order": "ferrimagnetic"}, "notes_on_the_results": {"notes": ["Where the asymmetry is near 1, Vzz's sign and axis say little.", "The remaining notes are on the crystal's structure and ground state.", "The electrons with a U may settle in several states, and this is the lowest that a search found in this cell.", "The crystal has moments on Ag, which has no U, and in our tests on such compounds the gap in r²SCAN+U was typically a third of HSE06's."]}, "run_times": {"this_property": ["r²SCAN+U single point with electric field gradients (18 atoms, 192 k-points, spin-polarised): 58 s on 16 vCPUs (Intel Xeon)."]}}